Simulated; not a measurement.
{"formula": "BaB2S3O13", "space_group": "Pnma", "property": "large polarons", "method": {"name": "r²SCAN, by Fröhlich's model and Feynman's solution of it, from the band masses, the Born charges and the vibrations at Γ", "program": "dft", "known_error": "In our tests on six simple semiconductors and halides, the electrons' coupling lay within 20% of the value that follows from measurements in five (listed by Devreese, arXiv:cond-mat/0004497) and was half of it in CuCl (whose measured phonon we took from memory), and holes, edges of d or f bands and compounds of Pb, Bi or Po weren't tested."}, "notes": ["Masses are in electron masses, at the polar phonons' energy from each band edge, and α is the Fröhlich coupling. The model leaves out short-range forces, which can trap a carrier whatever its α.", "Here k is in the reciprocal vectors of the cell that is given.", "The remaining notes are on the crystal's structure and ground state.", "The gap in r²SCAN is typically 20 to 30% too narrow, by our tests."], "values": {"electron_frohlich_coupling": 2.9, "electron_polaron_binding_meV": 180, "electron_polaron_mass_m_e": 1.1, "hole_frohlich_coupling": 14.0, "hole_polaron_binding_meV": null, "hole_polaron_mass_m_e": null, "mean_longitudinal_polar_phonon_meV": 60}, "structure": {"cell": {"a": 17.283, "b": 12.519, "c": 4.438}, "sites": [["Ba", "4c", 0.2166, 0.25, 0.0256], ["B", "8d", 0.0816, 0.6502, 0.5624], ["S", "4c", 0.0449, 0.25, 0.6381], ["S", "8d", 0.1497, 0.564, 0.0566], ["O", "4c", 0.0473, 0.25, 0.96], ["O", "4c", 0.1218, 0.25, 0.5081], ["O", "4c", 0.3813, 0.25, 0.0319], ["O", "8d", 0.0013, 0.1526, 0.5199], ["O", "8d", 0.0808, 0.6067, 0.8793], ["O", "8d", 0.1215, 0.5654, 0.3826], ["O", "8d", 0.165, 0.0453, 0.9824], ["O", "8d", 0.2152, 0.6356, 0.0225]], "relaxed_in": "r²SCAN", "starting_structure": "a calculated one from the Materials Project"}, "ground_state": {"method": "r²SCAN", "program": "dft", "energy_above_hull_meV_per_atom": 0, "magnetic_order": "none"}, "notes_on_the_results": {"notes": ["ε∞ is 2.49 and ε₀ is 5.56, and 1/ε∞ − 1/ε₀, as a mean over directions, is 0.222. The longitudinal polar modes that screen most lie between 17 and 166 meV. One mean stands for them only roughly.", "Electrons, at Γ: the conductivity mass is 0.60, and α uses ⟨√m⟩² = 0.60. Summed over the polar modes, α is 2.90, and with a mean phonon of 60 meV the length √(ħ/2mω) is 10.3 Å. The polaron is bound by 180 meV, and its mass is 1.1.", "Holes, at the zone-boundary point k = (0, 0.5, 0.5): the conductivity mass is 4.7, and α uses ⟨√m⟩² = 13, over 4 bands. Summed over the polar modes, α is 14.03, and with a mean phonon of 57 meV the length √(ħ/2mω) is 2.2 Å. The polaron is bound by 1350 meV, and its mass is 16000. With the band's anisotropy, the coupling is taken to add to the polaron's mass as α = 20.83 would in a round band. The bands' mixing, which is left out, would make the polaron heavier. By direction and band, the masses run from about 2.0 to 230 or more, so one mass stands for them only roughly. The polaron's binding and mass count as no value, since so strongly coupled a carrier may well trap itself and hop, which a large polaron's model doesn't describe. Another valley at Γ, 0.08 eV further from the gap, is left out."]}, "run_times": {"this_property": ["r²SCAN DFPT Γ-point phonons, permittivity and Born charges with their ground state (76 atoms, 12 k-points, further k-points of its own for the field's response): 6.2 min on 16 vCPUs (AMD EPYC).", "r²SCAN single point with band energies, 4 runs (76 atoms, 12 k-points): from 18 s (bands at 4 k-points) to 90 s (bands at 56 k-points) on 16 vCPUs (Intel Xeon), summing to 3.1 min.", "Together these used 2.5 vCPU-hours."]}}